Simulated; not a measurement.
{"series": "surface segregation, as the strain changes (dopant: In; its sublattice: cation sites; crystal: GaAs; face: (110); cover: none)", "what_changes": "the strain", "about": "These values are gathered from the members' own records, and the series may have further members that aren't given here. A pair of members is compared in the methods that have both. The methods disagree on it if two put it in opposite orders, each by more than any stated margin, and it's otherwise too close to tell if one is within that margin. Signs are counted likewise. A percentage is null where the mean size is within the margin. Agreement between methods doesn't show that they're right.", "quantities": [{"quantity": "the segregation energy from a deep layer to the lowest site in the outermost layer of the atoms that it replaces, with any cover left in place, in eV", "methods_and_checks": ["Plane-wave PAW DFT on slabs in the DFT code, with no zero-point terms. The structures were relaxed with r²SCAN+rVV10, and any other method is a single point on those. This sort of step missed our check against measurements. Against 6 measured segregation enthalpies on Si(001) and Ge(001), r²SCAN+rVV10 was off by 0.29 eV on average (53% of their mean size), and too low in 4. On the same structures the error was 0.30 eV (53%) in HSE06-D3(BJ), 0.26 eV (47%) in rev-vdW-DF2, 0.28 eV (51%) in RPBE. Of 9 differences over 0.3 eV between those cases, r²SCAN+rVV10 had the right sign in 8, and was off by 0.39 eV (72%) on average. The references are all one laboratory's, from growth that may not have reached equilibrium, and no compound was checked. RPBE has no dispersion term, so can put a state that dispersion binds, as it does a large adsorbed molecule, far too high. The methods' agreement is therefore also counted without it. "], "members": [{"member": "strained by −3.0% in its plane", "r²SCAN+rVV10": -0.28, "HSE06-D3(BJ)": -0.27, "rev-vdW-DF2": -0.27, "RPBE": -0.27, "ωB97M-V": -0.23}, {"member": "none", "r²SCAN+rVV10": -0.22, "HSE06-D3(BJ)": -0.2, "rev-vdW-DF2": -0.22, "RPBE": -0.24, "ωB97M-V": -0.16}, {"member": "strained by +3.0% in its plane", "r²SCAN+rVV10": -0.14, "HSE06-D3(BJ)": -0.12, "rev-vdW-DF2": -0.16, "RPBE": -0.18, "ωB97M-V": -0.08}], "agreement": {"margin": 0.03, "all methods but RPBE": {"on_each_member's_sign": {"agree": 3, "disagree": 0}, "on_each_pair's_order": {"agree": 3, "disagree": 0}}, "all methods": {"on_each_member's_sign": {"agree": 3, "disagree": 0}, "on_each_pair's_order": {"agree": 2, "disagree": 0, "too_close_to_tell": 1}}, "HSE06-D3(BJ) against r²SCAN+rVV10": {"on_each_member's_sign": {"agree": 3, "disagree": 0}, "on_each_pair's_order": {"agree": 3, "disagree": 0}, "mean_difference": 0.0167, "mean_absolute_difference_as_percent_of_the_mean_size": 7.8, "mean_absolute_difference_in_changes_between_members_as_percent_of_their_mean_size": 7.1}, "rev-vdW-DF2 against r²SCAN+rVV10": {"on_each_member's_sign": {"agree": 3, "disagree": 0}, "on_each_pair's_order": {"agree": 3, "disagree": 0}, "mean_difference": -0.00333, "mean_absolute_difference_as_percent_of_the_mean_size": 4.7, "mean_absolute_difference_in_changes_between_members_as_percent_of_their_mean_size": 21.4}, "ωB97M-V against r²SCAN+rVV10": {"on_each_member's_sign": {"agree": 3, "disagree": 0}, "on_each_pair's_order": {"agree": 3, "disagree": 0}, "mean_difference": 0.0567, "mean_absolute_difference_as_percent_of_the_mean_size": 26.6, "mean_absolute_difference_in_changes_between_members_as_percent_of_their_mean_size": 7.1}, "RPBE against r²SCAN+rVV10": {"on_each_member's_sign": {"agree": 3, "disagree": 0}, "on_each_pair's_order": {"agree": 2, "disagree": 0, "too_close_to_tell": 1}, "mean_difference": -0.0167, "mean_absolute_difference_as_percent_of_the_mean_size": 10.9, "mean_absolute_difference_in_changes_between_members_as_percent_of_their_mean_size": 35.7}}}, {"quantity": "the segregation energy from a deep layer to the lowest site in the second outermost layer of the atoms that it replaces, with any cover left in place, in eV", "methods_and_checks": ["Plane-wave PAW DFT on slabs in the DFT code, with no zero-point terms. The structures were relaxed with r²SCAN+rVV10, and any other method is a single point on those. This sort of step missed our check against measurements. Against 6 measured segregation enthalpies on Si(001) and Ge(001), r²SCAN+rVV10 was off by 0.29 eV on average (53% of their mean size), and too low in 4. On the same structures the error was 0.30 eV (53%) in HSE06-D3(BJ), 0.26 eV (47%) in rev-vdW-DF2, 0.28 eV (51%) in RPBE. Of 9 differences over 0.3 eV between those cases, r²SCAN+rVV10 had the right sign in 8, and was off by 0.39 eV (72%) on average. The references are all one laboratory's, from growth that may not have reached equilibrium, and no compound was checked. RPBE has no dispersion term, so can put a state that dispersion binds, as it does a large adsorbed molecule, far too high. The methods' agreement is therefore also counted without it. "], "members": [{"member": "strained by −3.0% in its plane", "r²SCAN+rVV10": -0.18, "HSE06-D3(BJ)": -0.15, "rev-vdW-DF2": -0.18, "RPBE": -0.19, "ωB97M-V": -0.16}, {"member": "none", "r²SCAN+rVV10": -0.11, "HSE06-D3(BJ)": -0.09, "rev-vdW-DF2": -0.13, "RPBE": -0.15, "ωB97M-V": -0.1}, {"member": "strained by +3.0% in its plane", "r²SCAN+rVV10": -0.05, "HSE06-D3(BJ)": -0.03, "rev-vdW-DF2": -0.08, "RPBE": -0.1, "ωB97M-V": -0.04}], "agreement": {"margin": 0.03, "all methods but RPBE": {"on_each_member's_sign": {"agree": 2, "disagree": 0, "too_close_to_tell": 1}, "on_each_pair's_order": {"agree": 3, "disagree": 0}}, "all methods": {"on_each_member's_sign": {"agree": 2, "disagree": 0, "too_close_to_tell": 1}, "on_each_pair's_order": {"agree": 3, "disagree": 0}}, "HSE06-D3(BJ) against r²SCAN+rVV10": {"on_each_member's_sign": {"agree": 2, "disagree": 0, "too_close_to_tell": 1}, "on_each_pair's_order": {"agree": 3, "disagree": 0}, "mean_difference": 0.0233, "mean_absolute_difference_as_percent_of_the_mean_size": 20.6, "mean_absolute_difference_in_changes_between_members_as_percent_of_their_mean_size": 7.7}, "rev-vdW-DF2 against r²SCAN+rVV10": {"on_each_member's_sign": {"agree": 3, "disagree": 0}, "on_each_pair's_order": {"agree": 3, "disagree": 0}, "mean_difference": -0.0167, "mean_absolute_difference_as_percent_of_the_mean_size": 14.7, "mean_absolute_difference_in_changes_between_members_as_percent_of_their_mean_size": 23.1}, "ωB97M-V against r²SCAN+rVV10": {"on_each_member's_sign": {"agree": 3, "disagree": 0}, "on_each_pair's_order": {"agree": 3, "disagree": 0}, "mean_difference": 0.0133, "mean_absolute_difference_as_percent_of_the_mean_size": 11.8, "mean_absolute_difference_in_changes_between_members_as_percent_of_their_mean_size": 7.7}, "RPBE against r²SCAN+rVV10": {"on_each_member's_sign": {"agree": 3, "disagree": 0}, "on_each_pair's_order": {"agree": 3, "disagree": 0}, "mean_difference": -0.0333, "mean_absolute_difference_as_percent_of_the_mean_size": 29.4, "mean_absolute_difference_in_changes_between_members_as_percent_of_their_mean_size": 30.8}}}]}